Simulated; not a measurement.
{"formula": "Ni3Sn2", "space_group": "Pnma", "property": "core-level shift in X-ray photoemission", "of": {"line": "Ni 2p", "reference": "NiAl, in space group 221"}, "method": {"name": "r²SCAN without spin–orbit coupling, with a core electron lifted to the Fermi level on one atom in a supercell of 40 atoms, and the valence electrons relaxed (ΔSCF). Our own script subtracts the reference crystal's result", "program": "VASP 6.6.1", "known_error": "In our tests on 43 lines of metals it missed the measured shifts by 0.3 eV on average, and Pd's and Pt's in intermetallics were about 0.6 too high."}, "notes": ["The sites of Ni are numbered as the structure lists them, and a value without a site is the mean over its atoms.", "A positive shift is a higher binding energy than the reference's. The initial-state part is from the level's depth in the ground state, and the screening part is positive where the hole is screened less well than in the reference. Satellites, vibrations and surfaces are left out.", "The level's depth is from the crystal's own cell, and the screening part from two runs of the supercell with the same settings, with the hole and without. There the hole's atom is a species of its own, and the others may have softer PAW files.", "The reference was calculated at its measured structure."], "caution": "The crystal's structure or ground state is in some doubt; see the notes after the results.", "structure": {"cell": {"a": 7.094, "b": 5.159, "c": 8.115}, "sites": [["Ni", "4c", 0.0921, 0.25, 0.1277], ["Ni", "8d", 0.2356, 0.5042, 0.876], ["Sn", "4c", 0.4039, 0.25, 0.6407], ["Sn", "4c", 0.4393, 0.25, 0.0963]], "relaxed_in": "r²SCAN", "starting_structure": "a calculated one from the Materials Project"}, "values": {"binding_energy_from_the_fermi_level_eV": 852.32, "binding_energy_shift_eV": -0.48, "initial_state_part_eV": -0.33, "screening_part_eV": -0.15, "binding_energy_from_the_fermi_level_by_site_eV": {"Ni1": 852.44, "Ni2": 852.26}, "binding_energy_shift_by_site_eV": {"Ni1": -0.36, "Ni2": -0.54}, "initial_state_part_by_site_eV": {"Ni1": -0.28, "Ni2": -0.36}, "screening_part_by_site_eV": {"Ni1": -0.08, "Ni2": -0.18}, "counted_from": "the Fermi level", "reference_counted_from": "the Fermi level"}, "ground_state": {"method": "r²SCAN", "program": "our DFT code", "energy_above_hull_meV_per_atom": 0, "magnetic_order": "none"}, "notes_on_the_results": {"notes": ["The remaining notes are on the crystal's structure and ground state.", "Learned potentials relaxed some other structures of this formula and put them higher, and DFT didn't calculate them, so one may still be lower."]}, "run_times": {"this_property": ["VASP, r²SCAN ground state with its core levels, 2 runs: 33 s (2 atoms, 8,788 k-points) and 16 min (20 atoms, 280 k-points) on 16 vCPUs (Intel Xeon).", "VASP, r²SCAN ΔSCF core-level binding energy from a ground state and a core-hole run, 3 runs: from 3.7 min (32 atoms, 4×4×4 k-mesh) to 22 min (40 atoms, 45 k-points) on 16 vCPUs, summing to 39 min.", "Together these used 15 vCPU-hours.", "Its runs, timed or not, include those on its reference."]}}